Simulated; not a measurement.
{"formula": "ZnPt2AuO6", "space_group": "Cmmm", "property": "electric field gradients and quadrupole couplings", "method": {"name": "r²SCAN", "program": "dft", "known_error": "These runs use's own PAW data, which differ from the ground state's."}, "notes": ["The gradients are for atoms at rest. Vzz is the tensor's principal value of largest size. A coupling is the size of eQVzz/h, for the isotope's tabulated quadrupole moment Q (Stone, IAEA, INDC(NDS)-0833, 2021). A site's number counts its element's sites in the structure's order.", "Spin–orbit coupling is left out, which can move the gradients at and beside Pt and Au. In our tests it moved some heavy elements' by next to nothing, and Bi's in Bi₂Se₃ by over half."], "caution": "Some of these results are doubtful; see the notes after them.", "values": {"sites": {"Zn": {"Vzz_1e21_V_per_m2": 5.54, "asymmetry": 0.3, "isotope": "67Zn", "quadrupole_coupling_size_MHz": 16.3, "highest_NQR_line_MHz": 4.82}, "Pt": {"Vzz_1e21_V_per_m2": null}, "Au": {"Vzz_1e21_V_per_m2": 33.4, "asymmetry": 0.19, "Vzz_axis": "along c", "isotope": "197Au", "quadrupole_coupling_size_MHz": 442, "highest_NQR_line_MHz": 223}, "O1": {"Vzz_1e21_V_per_m2": -12.0, "asymmetry": 0.51, "isotope": "17O", "quadrupole_coupling_size_MHz": 7.43, "highest_NQR_line_MHz": 2.13}, "O2": {"Vzz_1e21_V_per_m2": -13.1, "asymmetry": 0.05, "isotope": "17O", "quadrupole_coupling_size_MHz": 8.09, "highest_NQR_line_MHz": 2.43}}}, "structure": {"cell": {"a": 7.059, "b": 10, "c": 3.295}, "sites": [["Zn", "2a", 0, 0, 0], ["Pt", "4f", 0.25, 0.25, 0.5], ["Au", "2b", 0.5, 0, 0], ["O", "4j", 0, 0.1472, 0.5], ["O", "8p", 0.211, 0.3685, 0]], "relaxed_in": "r²SCAN", "starting_structure": "a calculated one, made by putting other elements into a structure from the Materials Project or the Crystallography Open Database and relaxing it with the learned potential PET-OMat"}, "ground_state": {"method": "r²SCAN", "program": "dft", "energy_above_hull_meV_per_atom": 72, "magnetic_order": "none"}, "notes_on_the_results": {"notes": ["In 10²¹ V/m², Vzz comes out as +6.29 (asymmetry 0.59) at Pt. That isn't given as a value, since it's what is left of large parts that cancel, on which our codes have disagreed.", "By Löwdin's projections in the DFT code, Au's d orbitals hold 9.05 electrons, and dxy + dx²−y² − (dxz + dyz)/2 − dz² is −0.57, with z along the axis of Vzz. These counts move charge from anions to cations, so they compare only between sites with like neighbours, and to about 0.03 electron. A positive imbalance makes Vzz more positive, but uneven p orbitals, which aren't counted, often outweigh it.", "The gradient at Au is less sure than the known error says. Those of linear gold(I) were 11 to 38% too small, and those of square-planar gold(III) up to 1.9 mm/s off, most of all where the measured one is near zero.", "At Zn, O1 and O2, a coarser mesh of k-points may change the gradient by up to a quarter, or by 0.04 × 10²¹ V/m² where it is small."]}, "run_times": {"this_property": ["r²SCAN single point with electric field gradients (10 atoms, 3,456 k-points): 67 s on 4 vCPUs (Intel Xeon).", "r²SCAN single point with electric field gradients on a coarser k-mesh as a check (10 atoms, 1,620 k-points): 23 s on 4 vCPUs (Intel Xeon).", "r²SCAN single point (10 atoms, 768 k-points): 38 s on 4 vCPUs (AMD EPYC).", "Together these used 8.5 vCPU-minutes."]}}